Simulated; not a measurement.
{"formula": "BaSiO3", "space_group": "P2_12_12_1", "property": "elastic stiffness", "method": {"name": "r²SCAN, from the stresses under strains of about 1% with the atoms relaxed, at 0 K", "program": "dft", "known_error": "In our tests of r²SCAN on semiconductors and insulators without moments, the bulk modulus was typically 6% from the measured one (167 crystals), and the shear modulus 4%, mostly too high (57)."}, "notes": ["The constants are the independent ones, in Voigt's notation, with x along a and y in the plane of a and b.", "The first three moduli are a polycrystal's, as Hill's means of Reuss's and Voigt's bounds, and they give the sound speeds and the Debye temperature. The hydrostatic bulk modulus is a single crystal's, in the limit of zero pressure. The minimum conductivity is Cahill's estimate of what vibrations alone would carry in the same solid fully disordered, at high temperature, and isn't the crystal's.", "An elastically stable crystal can still have unstable vibrations.", "The remaining notes are on the crystal's structure and ground state.", "A real form can lie above another if it is made at high pressure or temperature. DFT can also misrank two forms, as r²SCAN puts rutile above anatase, and hcp Co above bcc.", "The gap in r²SCAN is typically 20 to 30% too narrow, by our tests."], "structure": {"cell": {"a": 4.589, "b": 5.617, "c": 12.473}, "sites": [["Ba", "4a", 0.2292, 0.1868, 0.1425], ["Si", "4a", 0.176, 0.8005, 0.9266], ["O", "4a", 0.177, 0.28, 0.5433], ["O", "4a", 0.2413, 0.0762, 0.9041], ["O", "4a", 0.2435, 0.6142, 0.8328]], "relaxed_in": "r²SCAN", "starting_structure": "a calculated one from the Materials Project"}, "values": {"bulk_modulus_GPa": 61.1, "shear_modulus_GPa": 31.4, "young_modulus_GPa": 80.4, "poisson_ratio": 0.28, "elastically_stable": true, "elastic_constants_GPa": {"C11": 133, "C12": 48.5, "C13": 32.9, "C22": 109, "C23": 39.2, "C33": 81.1, "C44": 20.0, "C55": 29.7, "C66": 47.5}, "density_g_per_cm3": 4.41, "hydrostatic_bulk_modulus_GPa": 59.4, "bulk_modulus_bounds_GPa": [59.4, 62.7], "shear_modulus_bounds_GPa": [29.9, 32.9], "universal_anisotropy_index": 0.57, "bulk_over_shear_modulus": 1.94, "young_moduli_along_x_y_z_GPa": [108, 81.5, 64.9], "linear_compressibilities_along_x_y_z_per_TPa": [3.79, 4.34, 8.69], "longitudinal_sound_speed_km_per_s": 4.83, "transverse_sound_speed_km_per_s": 2.67, "mean_sound_speed_km_per_s": 2.97, "debye_temperature_K": 351, "minimum_lattice_thermal_conductivity_W_per_m_K": 0.89}, "measured": ["Measured: density 4.399 g/cm³ (orthorhombic, 298 K).", "Measured: density 4.4 g/cm³.", "Measured: density 4.4 g/cm³ (given as specific gravity)."], "ground_state": {"method": "r²SCAN", "program": "dft", "energy_above_hull_meV_per_atom": 15, "magnetic_order": "none"}, "notes_on_the_results": {"notes": ["The remaining notes are on the crystal's structure and ground state.", "The crystal lies 15 meV per atom above another structure of this formula, one from the Materials Project in space group C2/c."]}, "run_times": {"this_property": ["r²SCAN relaxation in a fixed cell for the elastic constants, 7 runs (20 atoms, 60 k-points): from 23 s (6 steps) to 74 s (7 steps) on 16 vCPUs, summing to 5.1 min."]}}